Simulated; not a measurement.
{"formula": "HfTa2Sb", "space_group": "Cmcm", "property": "electric field gradients and quadrupole couplings", "method": {"name": "r²SCAN", "program": "dft", "known_error": "In our tests on 74 crystals, 83 quadrupole couplings of various elements lay typically 10% from the measured ones, and within 25% four times in five, though small ones can be far off."}, "notes": ["The gradients are for atoms at rest. Vzz is the tensor's principal value of largest size. A coupling is the size of eQVzz/h, for the isotope's tabulated quadrupole moment Q (Stone, IAEA, INDC(NDS)-0833, 2021). A site's number counts its element's sites in the structure's order.", "Spin–orbit coupling is left out, which can move the gradients at and beside Hf, Ta and Sb. In our tests it moved some heavy elements' by next to nothing, and Bi's in Bi₂Se₃ by over half."], "caution": "Some of these results are doubtful; see the notes after them.", "structure": {"cell": {"a": 3.574, "b": 19.752, "c": 4.51}, "sites": [["Hf", "4c", 0, 0.1896, 0.25], ["Ta", "4c", 0, 0.5623, 0.25], ["Ta", "4c", 0, 0.9478, 0.25], ["Sb", "4c", 0, 0.3365, 0.25]], "relaxed_in": "r²SCAN", "starting_structure": "a guess, made by putting other elements into another crystal's structure, and relaxing or resizing it with learned potentials"}, "values": {"sites": {"Hf": {"Vzz_1e21_V_per_m2": -15.7, "asymmetry": 0.64, "isotope": "177Hf", "quadrupole_coupling_size_MHz": 1280, "highest_NQR_line_MHz": 262}, "Ta1": {"Vzz_1e21_V_per_m2": -14.3, "asymmetry": 0.66, "isotope": "181Ta", "quadrupole_coupling_size_MHz": 1097, "highest_NQR_line_MHz": 224}, "Ta2": {"Vzz_1e21_V_per_m2": -21.6, "asymmetry": 0.09, "isotope": "181Ta", "quadrupole_coupling_size_MHz": 1652, "highest_NQR_line_MHz": 354}, "Sb": {"Vzz_1e21_V_per_m2": 2.9, "asymmetry": 0.24, "Vzz_axis": "along c", "isotope": "121Sb", "quadrupole_coupling_size_MHz": 38.1, "highest_NQR_line_MHz": 11.3}}}, "ground_state": {"method": "r²SCAN", "program": "dft", "energy_above_hull_meV_per_atom": 0, "magnetic_order": "none"}, "notes_on_the_results": {"notes": ["By Löwdin's projections, Sb's p orbital along the axis of Vzz holds 1.23 electrons, and the two across it 1.22 each on average. These counts move charge from anions to cations, so they compare only between sites with like neighbours, and to about 0.03 electron. In our tests an imbalance of under 0.2 electron followed the gradient poorly.", "At Hf, Ta1 and Ta2, a coarser mesh of k-points may change the gradient by up to a quarter, or by 0.04 × 10²¹ V/m² where it is small."]}, "run_times": {"this_property": ["r²SCAN single point with electric field gradients, 2 runs (8 atoms): 15 s (1,260 k-points) and 26 s (2,500 k-points) on 16 vCPUs (AMD EPYC).", "r²SCAN single point (8 atoms, 540 k-points): 40 s on 4 vCPUs (AMD EPYC).", "Together these used 14 vCPU-minutes."]}}